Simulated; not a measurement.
{"material": "amorphous Hf₀.₇Mg₀.₃O₁.₄₆N₀.₁₆ on GaN", "family": "amorphous insulators on GaN and silicon carbide", "design": {"channel": "GaN", "host": "Hf", "guest": "Mg", "share": 0.3, "nitrogen": 0.1}, "what": "one periodic stack of amorphous Hf₀.₇Mg₀.₃O₁.₄₆N₀.₁₆ and GaN(0001), with two interfaces", "formula": "Ga120Hf30Mg13H18N128O70", "method": "Quenched from the melt with the learned potential PET-MAD, and partly relaxed in r²SCAN with the channel's inner planes held. The barriers use this stack's line-up, HSE06 edges for the channel, and dielectric-dependent PBE0 edges for the vibrating glass. The channel is two mirrored halves, whose backs are capped with hydrogen and face each other across a gap.", "check_against_measurements": {"summary": "Barriers for holes were compared with 18 photoemission values from three groups, mostly of simple oxides on GaN. A change of insulator within one group's values was 0.63 eV off, against 1.03 eV for predicting no change, but among the metal oxides alone it was hardly better than predicting no change. Barriers for electrons failed the same check (1.6 eV off, no better than no change), and oxynitrides, the interface's own dipole and the other properties are unchecked.", "properties": {"barrier for holes": {"bar": "missed, with an error in a change of 0.63 eV, where 0.5 was allowed and predicting no change gives 1.03", "least_change_taken_as_resolved": "0.65 eV"}}, "failed": {"barrier for electrons": "an error in a change of 1.63 eV, against a bar of 0.50 and 1.60 for predicting no change"}}, "known_limit": "Against 12 measured cases on GaN and SiC, ten of this method's conduction edges were within about 0.8 eV, as often high as low. MgO's was about 3 eV too low, and that of an oxide of Al and Ti 1.5 eV too high. So a change in the barrier for electrons between insulators was no better than predicting none.", "caveats": ["By our own rule, a cell is partly crystallised if its cations' strongest Bragg peak is over half a perfect crystal's. Glassy ones have 0.15 to 0.4 of it, and some lie between.", "The hybrid's gaps of these glasses can miss those of real films by about 2 eV either way. Silica's is 9.9 eV against a measured 8.9 (Afanas'ev and Stesmans, 2000), and MgO's barriers on GaN are 2.3 eV for holes and 0.1 for electrons, against a measured 1.2 and 2.8 (Supardan and colleagues, 2019)."], "against_photoemission": "This very pair wasn't compared. In the check's HfO₂ on GaN, the barrier for holes is 0.31 eV above the median of 2 series of measurements (whose values span 1.3 eV). Nitrogen moves the valence edge, and this design may miss by another amount.", "quench_ps": 13.8, "partly_crystallised": false, "strongest_bragg_peak_of_the_cations": 0.267, "barriers_ev": {"electrons": 1.945, "holes": 0.367}, "r2scan_gap_at_one_k_point_ev": 1.268, "largest_force_left_ev_angstrom": 0.08, "structure_from_learned_potential": {"lattice_angstrom": [[9.567, 5.524, 0.0], [-9.567, 5.524, 0.0], [0.0, 0.0, 46.737]], "sites_fractional": [["Ga", 0.9944, 0.4935, 0.6001], ["Ga", 0.1645, 0.8295, 0.6009], ["Ga", 0.0022, 0.9955, 0.5988], ["Ga", 0.1661, 0.3293, 0.6], ["Ga", 0.3326, 0.6627, 0.5999], ["Ga", 0.3307, 0.1619, 0.6005], ["Ga", 0.4972, 0.494, 0.6011], ["Ga", 0.6603, 0.8248, 0.5985], ["Ga", 0.4959, 0.9938, 0.6003], ["Ga", 0.6658, 0.3293, 0.6029], ["Ga", 0.8295, 0.6591, 0.601], ["Ga", 0.8298, 0.1662, 0.5979], ["N", 0.1631, 0.6621, 0.5875], ["N", 0.3285, 0.9953, 0.5867], ["N", 0.1662, 0.1631, 0.5864], ["N", 0.333, 0.4962, 0.5863], ["N", 0.496, 0.8299, 0.5856], ["N", 0.4981, 0.3282, 0.5876], ["N", 0.6641, 0.6586, 0.5864], ["N", 0.8336, 0.9974, 0.5871], ["N", 0.6614, 0.1621, 0.5864], ["N", 0.8296, 0.4932, 0.5864], ["N", 0.9972, 0.8268, 0.5869], ["N", 0.9999, 0.3308, 0.5864], ["Ga", 0.1663, 0.6662, 0.5451], ["Ga", 0.3326, 0.9994, 0.5449], ["Ga", 0.1672, 0.1666, 0.5445], ["Ga", 0.334, 0.4999, 0.5448], ["Ga", 0.4992, 0.8332, 0.5443], ["Ga", 0.5003, 0.3329, 0.5454], ["Ga", 0.6664, 0.6649, 0.5448], ["Ga", 0.8334, 0.9996, 0.5447], ["Ga", 0.6653, 0.1665, 0.5448], ["Ga", 0.8324, 0.4987, 0.545], ["Ga", 0.9996, 0.8318, 0.5448], ["Ga", 0.0006, 0.3336, 0.5445], ["N", 0.0, 0.5, 0.5311], ["N", 0.1667, 0.8333, 0.5311], ["N", 0.0, 0.0, 0.5311], ["N", 0.1667, 0.3333, 0.5311], ["N", 0.3333, 0.6667, 0.5311], ["N", 0.3333, 0.1667, 0.5311], ["N", 0.5, 0.5, 0.5311], ["N", 0.6667, 0.8333, 0.5311], ["N", 0.5, 0.0, 0.5311], ["N", 0.6667, 0.3333, 0.5311], ["N", 0.8333, 0.6667, 0.5311], ["N", 0.8333, 0.1667, 0.5311], ["Ga", 0.0, 0.5, 0.4892], ["Ga", 0.1667, 0.8333, 0.4892], ["Ga", 0.0, 0.0, 0.4892], ["Ga", 0.1667, 0.3333, 0.4892], ["Ga", 0.3333, 0.6667, 0.4892], ["Ga", 0.3333, 0.1667, 0.4892], ["Ga", 0.5, 0.5, 0.4892], ["Ga", 0.6667, 0.8333, 0.4892], ["Ga", 0.5, 0.0, 0.4892], ["Ga", 0.6667, 0.3333, 0.4892], ["Ga", 0.8333, 0.6667, 0.4892], ["Ga", 0.8333, 0.1667, 0.4892], ["N", 0.1667, 0.6667, 0.4755], ["N", 0.3333, 1.0, 0.4755], ["N", 0.1667, 0.1667, 0.4755], ["N", 0.3333, 0.5, 0.4755], ["N", 0.5, 0.8333, 0.4755], ["N", 0.5, 0.3333, 0.4755], ["N", 0.6667, 0.6667, 0.4755], ["N", 0.8333, 1.0, 0.4755], ["N", 0.6667, 0.1667, 0.4755], ["N", 0.8333, 0.5, 0.4755], ["N", 0.0, 0.8333, 0.4755], ["N", 1.0, 0.3333, 0.4755], ["Ga", 0.1667, 0.6667, 0.4336], ["Ga", 0.3333, 1.0, 0.4336], ["Ga", 0.1667, 0.1667, 0.4336], ["Ga", 0.3333, 0.5, 0.4336], ["Ga", 0.5, 0.8333, 0.4336], ["Ga", 0.5, 0.3333, 0.4336], ["Ga", 0.6667, 0.6667, 0.4336], ["Ga", 0.8333, 1.0, 0.4336], ["Ga", 0.6667, 0.1667, 0.4336], ["Ga", 0.8333, 0.5, 0.4336], ["Ga", 0.0, 0.8333, 0.4336], ["Ga", 1.0, 0.3333, 0.4336], ["N", 0.0, 0.5, 0.4199], ["N", 0.1667, 0.8333, 0.4199], ["N", 0.0, 0.0, 0.4199], ["N", 0.1667, 0.3333, 0.4199], ["N", 0.3333, 0.6667, 0.4199], ["N", 0.3333, 0.1667, 0.4199], ["N", 0.5, 0.5, 0.4199], ["N", 0.6667, 0.8333, 0.4199], ["N", 0.5, 0.0, 0.4199], ["N", 0.6667, 0.3333, 0.4199], ["N", 0.8333, 0.6667, 0.4199], ["N", 0.8333, 0.1667, 0.4199], ["Ga", 0.0, 0.5, 0.378], ["Ga", 0.1667, 0.8333, 0.378], ["Ga", 0.0, 0.0, 0.378], ["Ga", 0.1667, 0.3333, 0.378], ["Ga", 0.3333, 0.6667, 0.378], ["Ga", 0.3333, 0.1667, 0.378], ["Ga", 0.5, 0.5, 0.378], ["Ga", 0.6667, 0.8333, 0.378], ["Ga", 0.5, 0.0, 0.378], ["Ga", 0.6667, 0.3333, 0.378], ["Ga", 0.8333, 0.6667, 0.378], ["Ga", 0.8333, 0.1667, 0.378], ["N", 0.1667, 0.6667, 0.3644], ["N", 0.3333, 1.0, 0.3644], ["N", 0.1667, 0.1667, 0.3644], ["N", 0.3333, 0.5, 0.3644], ["N", 0.5, 0.8333, 0.3644], ["N", 0.5, 0.3333, 0.3644], ["N", 0.6667, 0.6667, 0.3644], ["N", 0.8333, 1.0, 0.3644], ["N", 0.6667, 0.1667, 0.3644], ["N", 0.8333, 0.5, 0.3644], ["N", 0.0, 0.8333, 0.3644], ["N", 1.0, 0.3333, 0.3644], ["H", 0.3333, 1.0, 0.3425], ["H", 0.1667, 0.1667, 0.3425], ["H", 0.3333, 0.5, 0.3425], ["H", 0.5, 0.8333, 0.3425], ["H", 0.6667, 0.6667, 0.3425], ["H", 0.6667, 0.1667, 0.3425], ["H", 0.8333, 0.5, 0.3425], ["H", 0.0, 0.8333, 0.3425], ["H", 1.0, 0.3333, 0.3425], ["Ga", 0.0016, 0.5045, 0.0001], ["Ga", 0.1674, 0.8389, 0.0081], ["Ga", 0.003, 0.0104, 0.0009], ["Ga", 0.1709, 0.3411, 0.001], ["Ga", 0.337, 0.6732, 0.0032], ["Ga", 0.3381, 0.1747, 1.0], ["Ga", 0.5037, 0.504, 0.0012], ["Ga", 0.6679, 0.8426, 0.0004], ["Ga", 0.5014, 0.0066, 0.9995], ["Ga", 0.6718, 0.3404, 0.9982], ["Ga", 0.8381, 0.6789, 0.9967], ["Ga", 0.8337, 0.173, 0.9996], ["N", 0.1661, 0.6705, 0.0145], ["N", 0.3342, 0.0066, 0.0141], ["N", 0.1721, 0.1745, 0.014], ["N", 0.337, 0.5043, 0.015], ["N", 0.5018, 0.8414, 0.0149], ["N", 0.5056, 0.3373, 0.0135], ["N", 0.6716, 0.6753, 0.0129], ["N", 0.835, 0.0071, 0.0137], ["N", 0.6685, 0.1747, 0.0137], ["N", 0.8367, 0.5102, 0.0119], ["N", 0.0016, 0.8417, 0.0142], ["N", 0.0018, 0.3379, 0.0135], ["Ga", 0.1662, 0.6652, 0.0569], ["Ga", 0.3358, 0.0029, 0.0565], ["Ga", 0.1677, 0.1678, 0.0557], ["Ga", 0.3339, 0.4997, 0.0563], ["Ga", 0.5011, 0.8349, 0.0561], ["Ga", 0.5015, 0.3339, 0.0555], ["Ga", 0.6678, 0.6681, 0.055], ["Ga", 0.8331, 0.0011, 0.0556], ["Ga", 0.6673, 0.1683, 0.0553], ["Ga", 0.8331, 0.5014, 0.0546], ["Ga", 0.9977, 0.8337, 0.0564], ["Ga", 0.9999, 0.3331, 0.0555], ["N", 0.0, 0.5, 0.0693], ["N", 0.1667, 0.8333, 0.0693], ["N", 0.0, 0.0, 0.0693], ["N", 0.1667, 0.3333, 0.0693], ["N", 0.3333, 0.6667, 0.0693], ["N", 0.3333, 0.1667, 0.0693], ["N", 0.5, 0.5, 0.0693], ["N", 0.6667, 0.8333, 0.0693], ["N", 0.5, 0.0, 0.0693], ["N", 0.6667, 0.3333, 0.0693], ["N", 0.8333, 0.6667, 0.0693], ["N", 0.8333, 0.1667, 0.0693], ["Ga", 0.0, 0.5, 0.1111], ["Ga", 0.1667, 0.8333, 0.1111], ["Ga", 0.0, 0.0, 0.1111], ["Ga", 0.1667, 0.3333, 0.1111], ["Ga", 0.3333, 0.6667, 0.1111], ["Ga", 0.3333, 0.1667, 0.1111], ["Ga", 0.5, 0.5, 0.1111], ["Ga", 0.6667, 0.8333, 0.1111], ["Ga", 0.5, 0.0, 0.1111], ["Ga", 0.6667, 0.3333, 0.1111], ["Ga", 0.8333, 0.6667, 0.1111], ["Ga", 0.8333, 0.1667, 0.1111], ["N", 0.1667, 0.6667, 0.1248], ["N", 0.3333, 1.0, 0.1248], ["N", 0.1667, 0.1667, 0.1248], ["N", 0.3333, 0.5, 0.1248], ["N", 0.5, 0.8333, 0.1248], ["N", 0.5, 0.3333, 0.1248], ["N", 0.6667, 0.6667, 0.1248], ["N", 0.8333, 1.0, 0.1248], ["N", 0.6667, 0.1667, 0.1248], ["N", 0.8333, 0.5, 0.1248], ["N", 0.0, 0.8333, 0.1248], ["N", 1.0, 0.3333, 0.1248], ["Ga", 0.1667, 0.6667, 0.1667], ["Ga", 0.3333, 1.0, 0.1667], ["Ga", 0.1667, 0.1667, 0.1667], ["Ga", 0.3333, 0.5, 0.1667], ["Ga", 0.5, 0.8333, 0.1667], ["Ga", 0.5, 0.3333, 0.1667], ["Ga", 0.6667, 0.6667, 0.1667], ["Ga", 0.8333, 1.0, 0.1667], ["Ga", 0.6667, 0.1667, 0.1667], ["Ga", 0.8333, 0.5, 0.1667], ["Ga", 0.0, 0.8333, 0.1667], ["Ga", 1.0, 0.3333, 0.1667], ["N", 0.0, 0.5, 0.1804], ["N", 0.1667, 0.8333, 0.1804], ["N", 0.0, 0.0, 0.1804], ["N", 0.1667, 0.3333, 0.1804], ["N", 0.3333, 0.6667, 0.1804], ["N", 0.3333, 0.1667, 0.1804], ["N", 0.5, 0.5, 0.1804], ["N", 0.6667, 0.8333, 0.1804], ["N", 0.5, 0.0, 0.1804], ["N", 0.6667, 0.3333, 0.1804], ["N", 0.8333, 0.6667, 0.1804], ["N", 0.8333, 0.1667, 0.1804], ["Ga", 0.0, 0.5, 0.2223], ["Ga", 0.1667, 0.8333, 0.2223], ["Ga", 0.0, 0.0, 0.2223], ["Ga", 0.1667, 0.3333, 0.2223], ["Ga", 0.3333, 0.6667, 0.2223], ["Ga", 0.3333, 0.1667, 0.2223], ["Ga", 0.5, 0.5, 0.2223], ["Ga", 0.6667, 0.8333, 0.2223], ["Ga", 0.5, 0.0, 0.2223], ["Ga", 0.6667, 0.3333, 0.2223], ["Ga", 0.8333, 0.6667, 0.2223], ["Ga", 0.8333, 0.1667, 0.2223], ["N", 0.1667, 0.6667, 0.236], ["N", 0.3333, 1.0, 0.236], ["N", 0.1667, 0.1667, 0.236], ["N", 0.3333, 0.5, 0.236], ["N", 0.5, 0.8333, 0.236], ["N", 0.5, 0.3333, 0.236], ["N", 0.6667, 0.6667, 0.236], ["N", 0.8333, 1.0, 0.236], ["N", 0.6667, 0.1667, 0.236], ["N", 0.8333, 0.5, 0.236], ["N", 0.0, 0.8333, 0.236], ["N", 1.0, 0.3333, 0.236], ["H", 0.3333, 1.0, 0.2578], ["H", 0.1667, 0.1667, 0.2578], ["H", 0.3333, 0.5, 0.2578], ["H", 0.5, 0.8333, 0.2578], ["H", 0.6667, 0.6667, 0.2578], ["H", 0.6667, 0.1667, 0.2578], ["H", 0.8333, 0.5, 0.2578], ["H", 0.0, 0.8333, 0.2578], ["H", 1.0, 0.3333, 0.2578], ["Hf", 0.6627, 0.4624, 0.7608], ["Hf", 0.0122, 0.4048, 0.7755], ["O", 0.4568, 0.9195, 0.9071], ["N", 0.1861, 0.1584, 0.6942], ["O", 0.3338, 0.6569, 0.6392], ["O", 0.4916, 0.1997, 0.9121], ["O", 0.6919, 0.369, 0.9572], ["O", 0.4636, 0.9868, 0.6392], ["O", 0.1779, 0.3474, 0.9605], ["O", 0.1071, 0.3507, 0.7439], ["O", 0.9627, 0.0233, 0.7954], ["Hf", 0.6541, 0.0133, 0.9369], ["O", 0.7539, 0.9525, 0.907], ["Mg", 0.268, 0.6881, 0.8171], ["O", 0.3277, 0.0091, 0.6891], ["O", 0.6509, 0.8539, 0.9608], ["Mg", 0.9535, 0.1618, 0.818], ["O", 0.1797, 0.334, 0.6391], ["O", 0.7934, 0.9715, 0.6931], ["O", 0.3359, 0.3391, 0.9119], ["O", 0.2298, 0.7264, 0.8547], ["O", 0.0138, 0.0423, 0.9621], ["Hf", 0.8249, 0.9899, 0.6519], ["O", 0.4823, 0.813, 0.6853], ["O", 0.0256, 0.3631, 0.9129], ["Hf", 0.3539, 0.1603, 0.7238], ["O", 0.0753, 0.5395, 0.8096], ["Hf", 0.7985, 0.6004, 0.8781], ["Mg", 0.0699, 0.9812, 0.7693], ["N", 0.8795, 0.7928, 0.8925], ["Mg", 0.805, 0.9697, 0.7699], ["Mg", 0.2069, 0.5441, 0.7178], ["Hf", 0.4794, 0.7544, 0.7665], ["O", 0.6522, 0.1437, 0.6894], ["O", 0.55, 0.257, 0.7478], ["Hf", 0.1881, 0.5213, 0.9369], ["O", 0.2245, 0.98, 0.7445], ["O", 0.3877, 0.609, 0.9152], ["Hf", 0.9366, 0.6132, 0.8026], ["Mg", 0.5068, 0.6692, 0.9484], ["N", 0.6652, 0.3179, 0.6431], ["N", 0.4941, 0.0152, 0.9603], ["O", 0.8558, 0.0396, 0.8538], ["O", 0.4754, 0.3026, 0.6889], ["O", 0.8795, 0.7372, 0.9593], ["O", 0.4958, 0.4634, 0.7797], ["Hf", 0.9587, 0.8858, 0.9305], ["O", 0.1443, 0.3354, 0.8], ["O", 0.7169, 0.6757, 0.8471], ["O", 0.9864, 0.3066, 0.6895], ["O", 0.6396, 0.7929, 0.7936], ["Mg", 0.9242, 0.5577, 0.7294], ["O", 0.9386, 0.9696, 0.7378], ["Hf", 0.6101, 0.9633, 0.7137], ["O", 0.8597, 0.2297, 0.792], ["Mg", 0.705, 0.2149, 0.7671], ["Mg", 0.6663, 0.4955, 0.6639], ["O", 0.8276, 0.1631, 0.6384], ["O", 0.9893, 0.4793, 0.6408], ["O", 0.3627, 0.5781, 0.7455], ["Hf", 0.5093, 0.6725, 0.6644], ["O", 0.003, 0.993, 0.6399], ["O", 0.5327, 0.7332, 0.8693], ["O", 0.8099, 0.1787, 0.9602], ["Hf", 0.8485, 0.3607, 0.9331], ["O", 0.1707, 0.6434, 0.907], ["Mg", 0.0323, 0.1817, 0.7165], ["O", 0.1666, 0.9669, 0.9289], ["O", 0.0692, 0.7978, 0.7865], ["N", 0.6596, 0.8225, 0.6381], ["N", 0.1071, 0.6087, 0.7475], ["O", 0.9892, 0.8125, 0.6895], ["O", 0.0133, 0.4945, 0.9602], ["O", 0.6437, 0.8079, 0.736], ["O", 0.426, 0.8674, 0.7373], ["O", 0.6593, 0.6554, 0.6861], ["Hf", 0.5031, 0.1542, 0.6627], ["O", 0.9254, 0.5825, 0.8466], ["Hf", 0.5292, 0.3732, 0.9329], ["Mg", 0.2586, 0.4378, 0.8314], ["O", 0.4384, 0.4526, 0.8425], ["Hf", 0.4379, 0.5042, 0.8834], ["Hf", 0.9117, 0.1715, 0.8884], ["O", 0.3298, 0.6558, 0.9648], ["Hf", 0.1827, 0.1948, 0.9375], ["N", 0.6125, 0.5126, 0.9008], ["Hf", 0.3748, 0.0232, 0.9294], ["Hf", 0.9962, 0.6545, 0.665], ["Hf", 0.8021, 0.7959, 0.7151], ["Hf", 0.1494, 0.9915, 0.6699], ["O", 0.2504, 0.5134, 0.8679], ["O", 0.3188, 0.4938, 0.6857], ["O", 0.36, 0.8229, 0.7888], ["Hf", 0.2897, 0.4006, 0.7683], ["O", 0.8506, 0.4889, 0.6897], ["O", 0.9815, 0.3187, 0.8568], ["O", 0.7046, 0.0592, 0.7498], ["O", 0.7531, 0.1862, 0.9081], ["O", 0.0363, 0.1093, 0.9075], ["O", 0.5142, 0.5073, 0.962], ["Mg", 0.1639, 0.4888, 0.6589], ["Hf", 0.0531, 0.5186, 0.8701], ["Hf", 0.751, 0.8505, 0.8707], ["O", 0.1564, 0.8259, 0.642], ["O", 0.8372, 0.6344, 0.6398], ["Hf", 0.8342, 0.3105, 0.6687], ["O", 0.3191, 0.1543, 0.6415], ["N", 0.8349, 0.4398, 0.7696], ["Hf", 0.3605, 0.7395, 0.8849], ["O", 0.2726, 0.2321, 0.7518], ["O", 0.3475, 0.1924, 0.9597], ["O", 0.739, 0.5807, 0.7983], ["O", 0.8837, 0.4914, 0.8993], ["O", 0.3774, 0.596, 0.8036], ["Hf", 0.5775, 0.6074, 0.8137], ["Mg", 0.3265, 0.8135, 0.6632], ["Hf", 0.3146, 0.3265, 0.6675], ["O", 0.7849, 0.6251, 0.7358], ["O", 0.4928, 0.4866, 0.6419], ["O", 0.1587, 0.6424, 0.6838], ["Hf", 0.2299, 0.8111, 0.7576]]}, "structure_after_r2scan": {"lattice_angstrom": [[9.567, 5.524, 0.0], [-9.567, 5.524, 0.0], [0.0, 0.0, 46.737]], "sites_fractional": [["Ga", 0.9949, 0.4925, 0.6002], ["Ga", 0.165, 0.8284, 0.601], ["Ga", 0.0027, 0.9947, 0.5989], ["Ga", 0.1669, 0.3284, 0.6], ["Ga", 0.3333, 0.6618, 0.5999], ["Ga", 0.3311, 0.1608, 0.6006], ["Ga", 0.4975, 0.4928, 0.6011], ["Ga", 0.6612, 0.8241, 0.5989], ["Ga", 0.4962, 0.9928, 0.6003], ["Ga", 0.6662, 0.3276, 0.6029], ["Ga", 0.83, 0.6577, 0.6011], ["Ga", 0.8305, 0.165, 0.5979], ["N", 0.1638, 0.6613, 0.5874], ["N", 0.3288, 0.9944, 0.5866], ["N", 0.1666, 0.1621, 0.5863], ["N", 0.3336, 0.4955, 0.5863], ["N", 0.4967, 0.8289, 0.5856], ["N", 0.4984, 0.3271, 0.5875], ["N", 0.6646, 0.6576, 0.5865], ["N", 0.8344, 0.9966, 0.5868], ["N", 0.6621, 0.1606, 0.5863], ["N", 0.8304, 0.4922, 0.5863], ["N", 0.9976, 0.8259, 0.5869], ["N", 0.0006, 0.3298, 0.5863], ["Ga", 0.1663, 0.6661, 0.5453], ["Ga", 0.3326, 0.9994, 0.545], ["Ga", 0.1673, 0.1666, 0.5447], ["Ga", 0.3341, 0.4998, 0.5449], ["Ga", 0.4994, 0.8332, 0.5445], ["Ga", 0.5003, 0.3328, 0.5456], ["Ga", 0.6664, 0.6647, 0.545], ["Ga", 0.8335, 0.9995, 0.5447], ["Ga", 0.6653, 0.1664, 0.5449], ["Ga", 0.8325, 0.4986, 0.5451], ["Ga", 0.9996, 0.8316, 0.545], ["Ga", 0.0007, 0.3336, 0.5447], ["N", 0.0, 0.5, 0.5311], ["N", 0.1667, 0.8333, 0.5311], ["N", 0.0, 0.0, 0.5311], ["N", 0.1667, 0.3333, 0.5311], ["N", 0.3333, 0.6667, 0.5311], ["N", 0.3333, 0.1667, 0.5311], ["N", 0.5, 0.5, 0.5311], ["N", 0.6667, 0.8333, 0.5311], ["N", 0.5, 0.0, 0.5311], ["N", 0.6667, 0.3333, 0.5311], ["N", 0.8333, 0.6667, 0.5311], ["N", 0.8333, 0.1667, 0.5311], ["Ga", 0.0, 0.5, 0.4892], ["Ga", 0.1667, 0.8333, 0.4892], ["Ga", 0.0, 0.0, 0.4892], ["Ga", 0.1667, 0.3333, 0.4892], ["Ga", 0.3333, 0.6667, 0.4892], ["Ga", 0.3333, 0.1667, 0.4892], ["Ga", 0.5, 0.5, 0.4892], ["Ga", 0.6667, 0.8333, 0.4892], ["Ga", 0.5, 0.0, 0.4892], ["Ga", 0.6667, 0.3333, 0.4892], ["Ga", 0.8333, 0.6667, 0.4892], ["Ga", 0.8333, 0.1667, 0.4892], ["N", 0.1667, 0.6667, 0.4755], ["N", 0.3333, 1.0, 0.4755], ["N", 0.1667, 0.1667, 0.4755], ["N", 0.3333, 0.5, 0.4755], ["N", 0.5, 0.8333, 0.4755], ["N", 0.5, 0.3333, 0.4755], ["N", 0.6667, 0.6667, 0.4755], ["N", 0.8333, 1.0, 0.4755], ["N", 0.6667, 0.1667, 0.4755], ["N", 0.8333, 0.5, 0.4755], ["N", 0.0, 0.8333, 0.4755], ["N", 1.0, 0.3333, 0.4755], ["Ga", 0.1667, 0.6667, 0.4336], ["Ga", 0.3333, 1.0, 0.4336], ["Ga", 0.1667, 0.1667, 0.4336], ["Ga", 0.3333, 0.5, 0.4336], ["Ga", 0.5, 0.8333, 0.4336], ["Ga", 0.5, 0.3333, 0.4336], ["Ga", 0.6667, 0.6667, 0.4336], ["Ga", 0.8333, 1.0, 0.4336], ["Ga", 0.6667, 0.1667, 0.4336], ["Ga", 0.8333, 0.5, 0.4336], ["Ga", 0.0, 0.8333, 0.4336], ["Ga", 1.0, 0.3333, 0.4336], ["N", 0.0, 0.5, 0.4199], ["N", 0.1667, 0.8333, 0.4199], ["N", 0.0, 0.0, 0.4199], ["N", 0.1667, 0.3333, 0.4199], ["N", 0.3333, 0.6667, 0.4199], ["N", 0.3333, 0.1667, 0.4199], ["N", 0.5, 0.5, 0.4199], ["N", 0.6667, 0.8333, 0.4199], ["N", 0.5, 0.0, 0.4199], ["N", 0.6667, 0.3333, 0.4199], ["N", 0.8333, 0.6667, 0.4199], ["N", 0.8333, 0.1667, 0.4199], ["Ga", 0.0, 0.5, 0.378], ["Ga", 0.1667, 0.8333, 0.378], ["Ga", 0.0, 0.0, 0.378], ["Ga", 0.1667, 0.3333, 0.378], ["Ga", 0.3333, 0.6667, 0.378], ["Ga", 0.3333, 0.1667, 0.378], ["Ga", 0.5, 0.5, 0.378], ["Ga", 0.6667, 0.8333, 0.378], ["Ga", 0.5, 0.0, 0.378], ["Ga", 0.6667, 0.3333, 0.378], ["Ga", 0.8333, 0.6667, 0.378], ["Ga", 0.8333, 0.1667, 0.378], ["N", 0.1667, 0.6667, 0.3644], ["N", 0.3333, 1.0, 0.3644], ["N", 0.1667, 0.1667, 0.3644], ["N", 0.3333, 0.5, 0.3644], ["N", 0.5, 0.8333, 0.3644], ["N", 0.5, 0.3333, 0.3644], ["N", 0.6667, 0.6667, 0.3644], ["N", 0.8333, 1.0, 0.3644], ["N", 0.6667, 0.1667, 0.3644], ["N", 0.8333, 0.5, 0.3644], ["N", 0.0, 0.8333, 0.3644], ["N", 1.0, 0.3333, 0.3644], ["H", 0.3333, 1.0, 0.3425], ["H", 0.1667, 0.1667, 0.3425], ["H", 0.3333, 0.5, 0.3425], ["H", 0.5, 0.8333, 0.3425], ["H", 0.6667, 0.6667, 0.3425], ["H", 0.6667, 0.1667, 0.3425], ["H", 0.8333, 0.5, 0.3425], ["H", 0.0, 0.8333, 0.3425], ["H", 1.0, 0.3333, 0.3425], ["Ga", 0.0001, 0.5027, 0.9994], ["Ga", 0.167, 0.8384, 0.0072], ["Ga", 0.0017, 0.0098, 1.0], ["Ga", 0.171, 0.3395, 0.0003], ["Ga", 0.3356, 0.6718, 0.0029], ["Ga", 0.3377, 0.1734, 0.9998], ["Ga", 0.503, 0.5021, 0.0012], ["Ga", 0.666, 0.84, 0.0003], ["Ga", 0.5014, 0.0055, 0.9992], ["Ga", 0.6718, 0.3396, 0.9977], ["Ga", 0.837, 0.6794, 0.996], ["Ga", 0.8321, 0.1704, 0.9991], ["N", 0.1645, 0.6693, 0.0142], ["N", 0.334, 0.0057, 0.0142], ["N", 0.1716, 0.1732, 0.0138], ["N", 0.3364, 0.5031, 0.015], ["N", 0.5005, 0.8397, 0.015], ["N", 0.5056, 0.3361, 0.0135], ["N", 0.6707, 0.6737, 0.013], ["N", 0.8335, 0.0053, 0.0136], ["N", 0.6685, 0.1743, 0.0137], ["N", 0.8364, 0.5103, 0.0116], ["N", 0.0013, 0.8416, 0.0137], ["N", 0.0013, 0.3364, 0.0132], ["Ga", 0.1659, 0.6652, 0.0565], ["Ga", 0.3356, 0.0026, 0.0562], ["Ga", 0.1676, 0.1677, 0.0554], ["Ga", 0.3337, 0.4994, 0.056], ["Ga", 0.5009, 0.8348, 0.0559], ["Ga", 0.5015, 0.3337, 0.0553], ["Ga", 0.6678, 0.668, 0.0549], ["Ga", 0.8329, 0.001, 0.0553], ["Ga", 0.6672, 0.1683, 0.055], ["Ga", 0.833, 0.5015, 0.0542], ["Ga", 0.9976, 0.8339, 0.0559], ["Ga", 0.9998, 0.3329, 0.0551], ["N", 0.0, 0.5, 0.0693], ["N", 0.1667, 0.8333, 0.0693], ["N", 0.0, 0.0, 0.0693], ["N", 0.1667, 0.3333, 0.0693], ["N", 0.3333, 0.6667, 0.0693], ["N", 0.3333, 0.1667, 0.0693], ["N", 0.5, 0.5, 0.0693], ["N", 0.6667, 0.8333, 0.0693], ["N", 0.5, 0.0, 0.0693], ["N", 0.6667, 0.3333, 0.0693], ["N", 0.8333, 0.6667, 0.0693], ["N", 0.8333, 0.1667, 0.0693], ["Ga", 0.0, 0.5, 0.1111], ["Ga", 0.1667, 0.8333, 0.1111], ["Ga", 0.0, 0.0, 0.1111], ["Ga", 0.1667, 0.3333, 0.1111], ["Ga", 0.3333, 0.6667, 0.1111], ["Ga", 0.3333, 0.1667, 0.1111], ["Ga", 0.5, 0.5, 0.1111], ["Ga", 0.6667, 0.8333, 0.1111], ["Ga", 0.5, 0.0, 0.1111], ["Ga", 0.6667, 0.3333, 0.1111], ["Ga", 0.8333, 0.6667, 0.1111], ["Ga", 0.8333, 0.1667, 0.1111], ["N", 0.1667, 0.6667, 0.1248], ["N", 0.3333, 1.0, 0.1248], ["N", 0.1667, 0.1667, 0.1248], ["N", 0.3333, 0.5, 0.1248], ["N", 0.5, 0.8333, 0.1248], ["N", 0.5, 0.3333, 0.1248], ["N", 0.6667, 0.6667, 0.1248], ["N", 0.8333, 1.0, 0.1248], ["N", 0.6667, 0.1667, 0.1248], ["N", 0.8333, 0.5, 0.1248], ["N", 0.0, 0.8333, 0.1248], ["N", 1.0, 0.3333, 0.1248], ["Ga", 0.1667, 0.6667, 0.1667], ["Ga", 0.3333, 1.0, 0.1667], ["Ga", 0.1667, 0.1667, 0.1667], ["Ga", 0.3333, 0.5, 0.1667], ["Ga", 0.5, 0.8333, 0.1667], ["Ga", 0.5, 0.3333, 0.1667], ["Ga", 0.6667, 0.6667, 0.1667], ["Ga", 0.8333, 1.0, 0.1667], ["Ga", 0.6667, 0.1667, 0.1667], ["Ga", 0.8333, 0.5, 0.1667], ["Ga", 0.0, 0.8333, 0.1667], ["Ga", 1.0, 0.3333, 0.1667], ["N", 0.0, 0.5, 0.1804], ["N", 0.1667, 0.8333, 0.1804], ["N", 0.0, 0.0, 0.1804], ["N", 0.1667, 0.3333, 0.1804], ["N", 0.3333, 0.6667, 0.1804], ["N", 0.3333, 0.1667, 0.1804], ["N", 0.5, 0.5, 0.1804], ["N", 0.6667, 0.8333, 0.1804], ["N", 0.5, 0.0, 0.1804], ["N", 0.6667, 0.3333, 0.1804], ["N", 0.8333, 0.6667, 0.1804], ["N", 0.8333, 0.1667, 0.1804], ["Ga", 0.0, 0.5, 0.2223], ["Ga", 0.1667, 0.8333, 0.2223], ["Ga", 0.0, 0.0, 0.2223], ["Ga", 0.1667, 0.3333, 0.2223], ["Ga", 0.3333, 0.6667, 0.2223], ["Ga", 0.3333, 0.1667, 0.2223], ["Ga", 0.5, 0.5, 0.2223], ["Ga", 0.6667, 0.8333, 0.2223], ["Ga", 0.5, 0.0, 0.2223], ["Ga", 0.6667, 0.3333, 0.2223], ["Ga", 0.8333, 0.6667, 0.2223], ["Ga", 0.8333, 0.1667, 0.2223], ["N", 0.1667, 0.6667, 0.236], ["N", 0.3333, 1.0, 0.236], ["N", 0.1667, 0.1667, 0.236], ["N", 0.3333, 0.5, 0.236], ["N", 0.5, 0.8333, 0.236], ["N", 0.5, 0.3333, 0.236], ["N", 0.6667, 0.6667, 0.236], ["N", 0.8333, 1.0, 0.236], ["N", 0.6667, 0.1667, 0.236], ["N", 0.8333, 0.5, 0.236], ["N", 0.0, 0.8333, 0.236], ["N", 1.0, 0.3333, 0.236], ["H", 0.3333, 1.0, 0.2578], ["H", 0.1667, 0.1667, 0.2578], ["H", 0.3333, 0.5, 0.2578], ["H", 0.5, 0.8333, 0.2578], ["H", 0.6667, 0.6667, 0.2578], ["H", 0.6667, 0.1667, 0.2578], ["H", 0.8333, 0.5, 0.2578], ["H", 0.0, 0.8333, 0.2578], ["H", 1.0, 0.3333, 0.2578], ["Hf", 0.6643, 0.4538, 0.761], ["Hf", 0.0131, 0.3948, 0.7768], ["O", 0.4558, 0.9135, 0.9076], ["N", 0.1858, 0.1535, 0.6942], ["O", 0.3352, 0.655, 0.6391], ["O", 0.4914, 0.1933, 0.9124], ["O", 0.6912, 0.3635, 0.957], ["O", 0.4634, 0.9847, 0.639], ["O", 0.1832, 0.3443, 0.9604], ["O", 0.1063, 0.3413, 0.7445], ["O", 0.9576, 0.009, 0.7952], ["Hf", 0.6475, 0.0028, 0.9364], ["O", 0.7692, 0.9391, 0.9103], ["Mg", 0.2711, 0.6772, 0.8176], ["O", 0.3272, 0.0024, 0.6886], ["O", 0.6422, 0.8454, 0.961], ["Mg", 0.9492, 0.1473, 0.8178], ["O", 0.1816, 0.3315, 0.6389], ["O", 0.7959, 0.9669, 0.6933], ["O", 0.3366, 0.3346, 0.9117], ["O", 0.231, 0.7254, 0.8544], ["O", 0.0097, 0.0457, 0.9617], ["Hf", 0.8275, 0.9892, 0.6524], ["O", 0.484, 0.8104, 0.6853], ["O", 0.0213, 0.3465, 0.9149], ["Hf", 0.353, 0.1519, 0.7242], ["O", 0.0746, 0.5293, 0.8116], ["Hf", 0.798, 0.5912, 0.8781], ["Mg", 0.0714, 0.974, 0.7693], ["N", 0.8851, 0.7857, 0.8912], ["Mg", 0.8025, 0.9555, 0.7693], ["Mg", 0.206, 0.5336, 0.7181], ["Hf", 0.4774, 0.7413, 0.7658], ["O", 0.6539, 0.139, 0.6889], ["O", 0.551, 0.2491, 0.7476], ["Hf", 0.1827, 0.5118, 0.9366], ["O", 0.2255, 0.9701, 0.7439], ["O", 0.3805, 0.5986, 0.9152], ["Hf", 0.9379, 0.6058, 0.8021], ["Mg", 0.4988, 0.6603, 0.9485], ["N", 0.665, 0.3142, 0.643], ["N", 0.49, 0.0084, 0.9602], ["O", 0.8491, 0.0289, 0.8544], ["O", 0.4747, 0.2978, 0.689], ["O", 0.8717, 0.7403, 0.9588], ["O", 0.4956, 0.4514, 0.7797], ["Hf", 0.9453, 0.8874, 0.9291], ["O", 0.1419, 0.3211, 0.8004], ["O", 0.7107, 0.6647, 0.848], ["O", 0.9882, 0.3024, 0.6892], ["O", 0.6364, 0.7794, 0.7934], ["Mg", 0.9261, 0.5489, 0.7297], ["O", 0.9395, 0.96, 0.7377], ["Hf", 0.6134, 0.9585, 0.714], ["O", 0.8577, 0.2223, 0.7931], ["Mg", 0.7056, 0.2075, 0.7677], ["Mg", 0.6663, 0.491, 0.664], ["O", 0.8294, 0.1607, 0.6381], ["O", 0.99, 0.4765, 0.6406], ["O", 0.3645, 0.5647, 0.745], ["Hf", 0.51, 0.6694, 0.6646], ["O", 0.004, 0.9915, 0.6397], ["O", 0.5324, 0.7291, 0.8713], ["O", 0.8018, 0.1691, 0.9601], ["Hf", 0.8448, 0.3492, 0.9323], ["O", 0.1634, 0.6297, 0.9059], ["Mg", 0.029, 0.1732, 0.7166], ["O", 0.1617, 0.9694, 0.9293], ["O", 0.0709, 0.79, 0.7864], ["N", 0.6629, 0.8216, 0.6383], ["N", 0.1091, 0.599, 0.7486], ["O", 0.9867, 0.8088, 0.6889], ["O", 0.0081, 0.488, 0.9598], ["O", 0.6461, 0.8029, 0.7363], ["O", 0.4289, 0.8599, 0.7375], ["O", 0.6592, 0.6506, 0.686], ["Hf", 0.504, 0.1504, 0.6632], ["O", 0.9232, 0.5775, 0.846], ["Hf", 0.5281, 0.3679, 0.9329], ["Mg", 0.2559, 0.4233, 0.8318], ["O", 0.4363, 0.4424, 0.8428], ["Hf", 0.4403, 0.5007, 0.8833], ["Hf", 0.9143, 0.1654, 0.8883], ["O", 0.3231, 0.6498, 0.9646], ["Hf", 0.1832, 0.1874, 0.9369], ["N", 0.6122, 0.5071, 0.901], ["Hf", 0.3694, 0.0179, 0.9295], ["Hf", 0.9959, 0.6503, 0.6652], ["Hf", 0.8048, 0.7883, 0.7149], ["Hf", 0.1497, 0.9876, 0.6698], ["O", 0.2522, 0.5137, 0.8665], ["O", 0.3191, 0.4907, 0.6855], ["O", 0.3603, 0.8103, 0.7889], ["Hf", 0.2883, 0.3891, 0.7687], ["O", 0.8517, 0.4844, 0.6898], ["O", 0.9857, 0.3123, 0.8573], ["O", 0.7134, 0.0588, 0.7491], ["O", 0.7502, 0.1715, 0.9073], ["O", 0.043, 0.1057, 0.9057], ["O", 0.5128, 0.5024, 0.9622], ["Mg", 0.165, 0.4858, 0.6591], ["Hf", 0.0527, 0.5155, 0.8675], ["Hf", 0.7496, 0.84, 0.8715], ["O", 0.1556, 0.8215, 0.6418], ["O", 0.838, 0.6308, 0.6396], ["Hf", 0.8352, 0.3068, 0.6688], ["O", 0.3188, 0.1514, 0.6414], ["N", 0.8372, 0.4325, 0.7696], ["Hf", 0.3557, 0.732, 0.8851], ["O", 0.2711, 0.2199, 0.7528], ["O", 0.3479, 0.1865, 0.9598], ["O", 0.7399, 0.5711, 0.7986], ["O", 0.8799, 0.4756, 0.8979], ["O", 0.3745, 0.5802, 0.8031], ["Hf", 0.5763, 0.5953, 0.8133], ["Mg", 0.327, 0.8114, 0.6639], ["Hf", 0.3149, 0.3227, 0.6679], ["O", 0.7857, 0.6177, 0.7358], ["O", 0.4933, 0.4842, 0.6416], ["O", 0.1582, 0.6386, 0.684], ["Hf", 0.2312, 0.8024, 0.758]]}, "definitions": "The barrier for holes is the channel's valence edge less the insulator's, and that for electrons is the insulator's conduction edge less the channel's. By our own rule, the glass's valence edge passes over one filled level for every 20 anions, which in oxides usually puts it 0.2 to 0.7 eV under the highest, and with nitrogen can put it further. Its conduction edge passes over up to as many empty levels that are spread over fewer than ten atoms.", "run_times": ["r²SCAN and HSE06 on the channel's crystal (4 atoms): 11 s on 16 vCPUs (Intel Xeon).", "melt, quench and vibrations of the glass with PET-MAD, 6 runs (105 atoms): 1,005 to 2,029 s each on 4 vCPUs (AMD EPYC, Intel Xeon).", "r²SCAN relaxation of the glass in the DFT code, 6 runs (105 atoms): 197 to 789 s each on 16 vCPUs (Intel Xeon).", "levels of the glass in the DFT code, once with HSE06 and twice with dielectric-dependent PBE0, 6 runs (105 atoms): 624 to 1,485 s each on 16 vCPUs (Intel Xeon).", "melt and quench of the insulator on the channel with PET-MAD, 10 runs (289 atoms): 1,126 to 2,081 s each on 16 vCPUs (AMD EPYC).", "r²SCAN relaxation of the stack in the DFT code, 10 runs (379 atoms): 362 to 1,571 s each on 16 vCPUs (Intel Xeon)."]}